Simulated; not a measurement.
{"formula": "TmPtSb", "space_group": "F-43m", "property": "point defect", "of": {"defect": "Sb vacancy"}, "method": {"name": "r²SCAN supercell at one k-point, searched from several starting structures in PBEsol, corrected for its size, and set against HSE06's band edges", "program": "VASP 6.6.1, with our DFT code for the band edges and the permittivity, and pydefect 0.10.1 for the correction"}, "notes": ["Charges from +3 to −3 were calculated, in a supercell of 48 atoms whose images lie 11.3 Å apart. There, at one mean-value k-point, away from Γ, VASP relaxed 19 defect structures with PBEsol, and then, with r²SCAN, the best at each charge that the defect held. A relaxation stops, often at its first step in the second functional, once it is predicted to gain under 4 meV more in the first or 8 meV in the second, and that gain is counted. One that runs out of steps may have up to 50 meV left. The size correction (after Kumagai and Oba) uses a static permittivity of 16.8, from our DFT code's perturbation theory with r²SCAN. That functional gives this crystal a direct gap of only 0.29 eV, so the permittivity is a rough one, from a coarse k-mesh that avoids the points of high symmetry.", "The remaining notes are on the crystal's structure and ground state.", "Tm is calculated as trivalent, with its 4f electrons held in the core, so their moment and levels are left out. Its PAW file is pslibrary's, regenerated with an added f projector that was set by agreement with VASP.", "Tm's empty 4f level may really lie below the conduction band, and narrow the gap.", "The ground state's band edges weren't searched for again with spin–orbit coupling, so its gap with that may be too wide. The ground state's two gaps alone don't show whether spin–orbit coupling has inverted the bands.", "With spin–orbit coupling a gap in r²SCAN is usually too narrow, unless the bands are inverted, so it needn't be nearer the real one than the gap without.", "The ground state's values with spin–orbit coupling are our DFT code's without it, plus the changes that VASP finds in r²SCAN, since our DFT code can't add it with our PAW files that hold 4f electrons in the core."], "caution": "Some of these results are doubtful; see the notes after them.", "structure": {"cell": {"a": 6.511}, "sites": [["Tm", "4a", 0, 0, 0], ["Pt", "4c", 0.25, 0.25, 0.25], ["Sb", "4b", 0.5, 0.5, 0.5]], "relaxed_in": "r²SCAN", "starting_structure": "a calculated one from the Materials Project"}, "values": {"host_band_gap_eV": 0.61, "stable_charges": [1, 0, -1], "transition_levels": [{"charges": "+1/0", "above_valence_band_eV": 0.05, "below_conduction_band_eV": 0.57}, {"charges": "0/-1", "above_valence_band_eV": 0.35, "below_conduction_band_eV": 0.26}], "formation_energy_with_fermi_level_at_valence_band_top_eV": {"+2": 4.09, "+1": 3.1, "0": 3.15, "-1": 3.5, "-3": 5.48}, "formation_energy_with_fermi_level_in_mid_gap_eV": 3.15, "growth_for_these_energies": {"favours_the_defect": "most", "chemical_potentials_from_elements_at_0_K_eV": {"Sb": -1.24}, "in_equilibrium_with": ["solid TmPt from the Materials Project"]}, "opposite_growth": {"chemical_potentials_from_elements_at_0_K_eV": {"Sb": -0.04}, "in_equilibrium_with": ["solid TmSb from the Materials Project", "solid PtSb₂ from the Materials Project"], "adds_to_formation_energy_eV": 1.2}, "unpaired_electrons": {"+1": 0, "0": 1, "-1": 2}, "capture_of_a_carrier": {"charge_before": -1, "captures": "hole", "zero_phonon_line_eV": 0.35, "relaxation_energy_eV": 0.06, "mean_phonon_energy_meV": null, "huang_rhys_factor": null, "classical_barrier_to_nonradiative_capture_eV": null, "emission_peak_if_radiative_eV": 0.3, "emission_width_at_300_K_eV": 0.13}}, "ground_state": {"method": "r²SCAN", "program": "our DFT code", "energy_above_hull_meV_per_atom": 0, "magnetic_order_without_4f_moments": "none"}, "notes_on_the_results": {"notes": ["Aligned by the mean electrostatic potential, HSE06's valence-band top lies 0.14 eV below r²SCAN's, and its conduction-band bottom 0.20 eV above r²SCAN's, whose gap is 0.28 eV with the supercell's settings. These values leave out spin–orbit coupling, which narrows the ground state's gap by 0.23 eV. The 4f electrons of Tm are held in the core, so any band edge, level or trapping that they would bring is left out. Unless it is said below, a deep level stays put while those edges move, so its depth changes by that edge's shift.", "At a charge of +1, its 4 nearest Pt (at first 2.82 Å away) move about 0.15 Å outwards, and its 6 nearest Tm (at first 3.26 Å away) move about 0.05 Å inwards. At a charge of 0, with one unpaired electron, its 4 nearest Pt (at first 2.82 Å away) move about 0.15 Å outwards, and its 6 nearest Tm (at first 3.26 Å away) move about 0.05 Å inwards. At a charge of −1, with two unpaired electrons and 56% of the atoms' spin on five Tm and two Pt, its 4 nearest Pt (at first 2.82 Å away) move about 0.15 Å outwards, and its 6 nearest Tm (at first 3.26 Å away) move about 0.1 Å inwards.", "At a charge of −1 the defect can capture a hole from the valence-band top, which frees 0.35 eV. The atoms then move, by 1.7 amu^½ Å in mass-weighted distance, and give 0.06 eV to phonons, so the emission peaks at 0.30 eV. They relax too little within the cell for the phonons' energy to be told from noise, but by a classical estimate the band is 0.13 eV wide at half its height at 300 K. As it came, that energy is 15 meV, for a Huang–Rhys factor of 3.8, which is only for information. The two states' parabolas cross 0.40 eV up, which is the classical barrier to capture without light. Any error in HSE06's gap passes into these energies. With so little relaxation the barrier can't be told from noise either. In our tests in GaN, this method's emission peaks were 0.15 to 0.9 eV too low.", "These numbers aren't settled, and are only for information. With the Fermi level at the valence-band top, the formation energy came out at 4.45 eV at a charge of −2.", "With the Fermi level at the valence-band top, the formation energy is 5.08 eV at a charge of +3. By these runs that charge is never stable, and in a larger cell the defect may not keep it.", "At a charge of +2 and −3, where it isn't stable, the last carriers may be the band's own, which only so small a cell holds near the defect. The size correction reaches 1.8 eV, so the energy at a charge of −3 is less sure. The level (+1/0) lies inside r²SCAN's own valence band, and would leave the gap if it moved with that edge to HSE06's. The level (+1/0) lies so near the valence-band top that the charge +1 may not be stable. Each charge's spin was chosen at a k-point that splits degenerate levels, and in PBEsol unless another came close there, so a higher one may be the true one.", "The remaining notes are on the crystal's structure and ground state.", "Without spin–orbit coupling, a narrow gap in r²SCAN of a compound of Sb, Te, Hg or Tl can be too wide as well as too narrow."], "on_the_method": {"known_error": "This sort of defect wasn't checked systematically, but donors' levels deeper than 0.1 eV were 0.4 eV from measured ones on average, and anion vacancies' 0.6 eV; formation energies were 0.5 eV off for Schottky and Frenkel pairs, nearly all in halides, and a like calculation of neutral oxygen vacancies was 0.8 eV off."}}, "run_times": {"this_property": ["Our DFT code, r²SCAN single point (3 atoms, 5×5×5 k-mesh): 4 s on 4 vCPUs (AMD EPYC).", "Our DFT code, HSE06 single point (3 atoms, 6×6×6 k-mesh): 12 s on 16 vCPUs (AMD EPYC).", "Our DFT code, HSE06 single point with band energies (3 atoms, 6×6×6 k-mesh, bands at 2 k-points): 25 s on 16 vCPUs (AMD EPYC).", "Our DFT code, r²SCAN single point with band energies (3 atoms, 7×7×7 k-mesh, bands at 4 k-points): 5 s on 4 vCPUs (AMD EPYC).", "Our DFT code, r²SCAN DFPT permittivity and Born charges with their ground state (3 atoms, 5×5×5 k-mesh): 31 s on 4 vCPUs (AMD EPYC).", "Our DFT code, r²SCAN DFPT Γ-point phonons with their ground state (3 atoms, 5×5×5 k-mesh): 48 s on 4 vCPUs (AMD EPYC).", "pydefect, finite-size charge corrections, 24 runs: 2 to 3 s each on 4 vCPUs, summing to 49 s.", "Its runs, timed or not, include those on the perfect crystal, and any on an element, but not those behind its hull of competing phases."]}}